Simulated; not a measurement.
{"formula": "Au6GaAl", "space_group": "I4/mmm", "property": "orbital make-up of the electronic states", "method": {"name": "r²SCAN, with Löwdin's projections of the states", "program": "our DFT code", "known_error": "In our tests on 61 crystals, our DFT code and VASP agreed within 0.05 eV on a centre and 1 point on a share nine times in ten, but another choice of orbitals often changes a share by 10 to 60% of itself, and typically moves a centre by 0.1 eV, or by 0.3 for an early metal's d and 0.7 for a metal's p."}, "notes": ["Our DFT code projects the states on free atoms' orbitals, made orthogonal by Löwdin's method, and our own script averages over energy, so counts and shares are approximate.", "A shell's centre is the mean energy of the middle 80% of its filled states, over all its element's atoms, and its marks are the means around their 10% and 90% points. Its count includes its share of the bonds, so a formally empty shell has one too.", "Energies are from the Fermi level, and states are counted down to −12 eV, or −17 for Ga 4s, Ga 4p and Al 3p. A shell may have gaps between its marks, so its centre is a mean and needn't be a level. Weight in a distant band can pull a mark far out, and the centre too.", "Densities of states are of both spins, and are converged to about 5%, except beside narrow peaks and in dips. Those at the Fermi level are averaged over about 0.1 eV, so beside a steep edge they take in its tail.", "These states are calculated without spin–orbit coupling, which would split Au 5d."], "caution": "Some of these results are doubtful; see the notes after them.", "structure": {"cell": {"a": 4.967, "c": 11.201}, "sites": [["Au", "4e", 0, 0, 0.2552], ["Au", "8g", 0, 0.5, 0.1212], ["Ga", "2a", 0, 0, 0], ["Al", "2b", 0, 0, 0.5]], "relaxed_in": "r²SCAN", "starting_structure": "a calculated one from the Alexandria database"}, "values": {"filled_shells": {"Au 5d": {"electrons_per_atom": 9.7, "centre_eV": -4.7, "lower_mark_eV": -6.6, "upper_mark_eV": -2.8}, "Ga 4s": {"electrons_per_atom": 1.4, "centre_eV": -6.2, "lower_mark_eV": -9.6, "upper_mark_eV": -0.6}, "Ga 4p": {"electrons_per_atom": 2.3, "centre_eV": -4.42, "lower_mark_eV": -7.9, "upper_mark_eV": -0.7}, "Al 3p": {"electrons_per_atom": 2.3, "centre_eV": -4.58, "lower_mark_eV": -8.2, "upper_mark_eV": -0.7}}, "states_at_the_fermi_level_per_eV_per_atom": 0.34, "mean_states_per_eV_per_atom_in_ranges_from_the_fermi_level": {"−1.5 to 0 eV": 0.32, "−0.3 to 0 eV": 0.37, "0 to 0.3 eV": 0.34, "0 to 1.5 eV": 0.26}, "shares_at_the_fermi_level_percent": {"Au 5d": 23, "Al 3p": 12, "Ga 4p": 12, "Ga 4s": 9, "the rest": 44}, "states_at_the_fermi_level_per_eV_per_atom_of_its_element": {"Au 5d": 0.1, "Ga 4s": 0.25, "Ga 4p": 0.33, "Al 3p": 0.34}}, "ground_state": {"method": "r²SCAN", "program": "our DFT code", "energy_above_hull_meV_per_atom": 80, "magnetic_order": "none"}, "notes_on_the_results": {"notes": ["Within 1.5 eV of the Fermi level the density of states, per eV and atom and averaged over about 0.1 eV, is highest (0.43) at −0.35 eV. Within 1.5 eV of the Fermi level it is lowest (0.16) at the upper end of that range.", "The rest of the states lies in shells that aren't named, such as most elements' outer s, or in no orbital, as between the atoms. At the Fermi level it is so large that the named shells are a poor description. Most metals' empty p shells aren't projected on, so their neighbours' counts and shares take in part of that weight.", "The remaining notes are on the crystal's structure and ground state.", "The crystal's relaxation began in space group Fmmm with 8 atoms in the primitive cell, and ended within 0.03 Å of the higher symmetry of space group I4/mmm."]}, "run_times": {"this_property": ["Our DFT code, r²SCAN single point with density of states (8 atoms, 8×8×8 k-mesh, 15×15×15 k-mesh for the density of states): 22 s on 16 vCPUs (Intel Xeon)."]}}